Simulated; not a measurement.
{"formula": "Y5Co5Al", "space_group": "Cmcm", "property": "magnetic ground state among collinear orders", "method": {"name": "r²SCAN", "program": "dft", "known_error": "On metals of V to Ni other than oxides and halides in our tests, it told rightly whether a magnet has a net moment or is an antiferromagnet in 82 of 96, made strong magnets' net moments 14% too large on average, and gave moments to 13 of 22 that have no magnetic order. Its competing phases and elements may have used any of our builds. Put on one zero, their energies agreed within 0.13 meV per atom in nine of ten, but about one magnetic run in fifty ended in another state."}, "notes": ["The moments are spins alone, and a site's is that within a sphere whose radius is about 0.4 of its atom's shortest bond.", "A label such as Y1 counts that element's sites, in the structure's order.", "r²SCAN puts the magnetic metals Cr, Fe and Co too low in energy beside many of their compounds, so one that has been made can seem unstable, most of all where that element is among its competing phases.", "Plain r²SCAN's moments in the antiferromagnetic metals that we tested were about right where the measured ones are large, but 1 to 2 μB too high where those are about 2 μB or less. Plain r²SCAN also gives moments, small or large, to many metals that have no magnetic order."], "caution": "Some of these results are doubtful; see the notes after them.", "structure": {"cell": {"a": 4.162, "b": 10.314, "c": 20.461}, "sites": [["Y", "4c", 0, 0.2791, 0.25], ["Y", "8f", 0, -0.0067, 0.1558], ["Y", "8f", 0, 0.2843, 0.0654], ["Co", "4c", 0, 0.5861, 0.25], ["Co", "8f", 0, 0.3146, 0.6529], ["Co", "8f", 0, 0.4258, 0.5581], ["Al", "4a", 0, 0, 0]], "relaxed_in": "r²SCAN", "starting_structure": "a guess, made by putting other elements into another crystal's structure, and relaxing or resizing it with learned potentials"}, "values": {"magnetic_order": "antiferromagnetic", "kind_of_order_is_decided_in_this_method": true, "net_moment_μB_per_formula_unit": 0.0, "site_moments_μB": {"Y1": [0.04, -0.04], "Y2": [0.05, -0.05], "Co1": [1.37, -1.37], "Co2": [1.41, -1.41], "Co3": [1.34, -1.34]}, "list_of_orders": [{"order": "spins opposed in none of the Co3–Co3 pairs at 2.54 Å, all of the Co1–Co1 pairs at 4.22 Å and half of the Co3–Co3 pairs at 4.84 Å", "energy_meV_per_magnetic_atom": -5.3}, {"order": "spins opposed in none of the Co3–Co3 pairs at 2.54 Å, none of the Co1–Co1 pairs at 4.22 Å and all of the Co3–Co3 pairs at 4.84 Å", "energy_meV_per_magnetic_atom": -4.4}, {"order": "parallel spins", "energy_meV_per_magnetic_atom": 0}, {"order": "the ground state's order (spins opposed in all of the Co3–Co3 pairs at 2.54 Å, all of the Co1–Co1 pairs at 4.22 Å and half of the Co3–Co3 pairs at 4.84 Å)", "energy_meV_per_magnetic_atom": 5.6}]}, "ground_state": {"method": "r²SCAN", "program": "dft", "energy_above_hull_meV_per_atom": 17}, "notes_on_the_results": {"notes": ["By their coarse meshes of k-points, the list's energies can be several meV off.", "Spins are parallel out to 2.25 Å, and opposed in all of the Co3–Co3 pairs at 2.83 Å and in none of the Co1–Co3 pairs at 3.93 Å.", "This is the lowest state found from 81 collinear starts. The list's distances and energies, per Co, are from rougher runs with fewer k-points, on the structure relaxed from parallel spins. With the two compared states relaxed and with the full k-points, this state lies 9.4 meV per Co below parallel spins. The order that is lowest in the list ends 1.5 meV per Co above this one. The list leaves out further states, from +18.4 up.", "In its magnetic order, a distortion strains the crystal by up to 0.5% and shifts atoms by up to 0.03 Å, which is averaged out in the structure that is given."]}}